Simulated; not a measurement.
{"formula": "La6Ge2Se3S", "space_group": "C2/m", "property": "orbital make-up of the electronic states", "method": {"name": "r²SCAN+rVV10, with Löwdin's projections of the states", "program": "our DFT code", "known_error": "In our tests on 61 crystals, our DFT code and VASP agreed within 0.05 eV on a centre and 1 point on a share nine times in ten, but another choice of orbitals often changes a share by 10 to 60% of itself, and typically moves a centre by 0.1 eV, or by 0.3 for an early metal's d and 0.7 for a metal's p."}, "notes": ["Our DFT code projects the states on free atoms' orbitals, made orthogonal by Löwdin's method, and our own script averages over energy, so counts and shares are approximate.", "A shell's centre is the mean energy of the middle 80% of its filled states, over all its element's atoms, and its marks are the means around their 10% and 90% points. Its count includes its share of the bonds, so a formally empty shell has one too.", "Energies are from the Fermi level, and states are counted down to −12 eV, or −17 for La 5d, Ge 4s, Ge 4p, Se 4p and S 3p. A shell may have gaps between its marks, so its centre is a mean and needn't be a level. Weight in a distant band can pull a mark far out, and the centre too.", "Densities of states are of both spins, and are converged to about 5%, except beside narrow peaks and in dips. Those at the Fermi level are averaged over about 0.1 eV, so beside a steep edge they take in its tail.", "The rest of the states lies in shells that aren't named, such as most elements' outer s, or in no orbital, as between the atoms. Most metals' empty p shells aren't projected on, so their neighbours' counts and shares take in part of that weight.", "The d shell of La is wide enough to take in part of the neighbours' states, so its weight in the filled states and at the Fermi level can be too high.", "The f shell of La is empty in the free atom, so its count is mixed in from other states, and its weight in the filled states and at the Fermi level depends much on the projection.", "These states are calculated without spin–orbit coupling, which would split Se 4p."], "values": {"filled_shells": {"La 5d": {"electrons_per_atom": 2.0, "centre_eV": null, "lower_mark_eV": null, "upper_mark_eV": -0.6}, "La 4f": {"electrons_per_atom": 0.2, "centre_eV": -2.09, "lower_mark_eV": -4.5, "upper_mark_eV": -0.3}, "Ge 4s": {"electrons_per_atom": 1.3, "centre_eV": -7.62, "lower_mark_eV": -7.8, "upper_mark_eV": -7.0}, "Ge 4p": {"electrons_per_atom": 3.0, "centre_eV": -1.35, "lower_mark_eV": -2.0, "upper_mark_eV": -0.9}, "Se 4p": {"electrons_per_atom": 4.5, "centre_eV": -4.02, "lower_mark_eV": -4.7, "upper_mark_eV": -3.4}, "S 3p": {"electrons_per_atom": 4.6, "centre_eV": -4.41, "lower_mark_eV": -5.0, "upper_mark_eV": -3.7}}, "states_at_the_fermi_level_per_eV_per_atom": 0.32, "mean_states_per_eV_per_atom_in_ranges_from_the_fermi_level": {"−1.5 to 0 eV": 0.59, "−0.3 to 0 eV": 0.29, "0 to 0.3 eV": 0.38, "0 to 1.5 eV": 0.73}, "shares_at_the_fermi_level_percent": {"La 5d": 72, "La 4f": 12, "Ge 4p": 7, "Se 4p": 4, "S 3p": 1, "the rest": 4}, "states_at_the_fermi_level_per_eV_per_atom_of_its_element": {"La 5d": 0.47, "La 4f": 0.075, "Ge 4s": 0.001, "Ge 4p": 0.13, "Se 4p": 0.051, "S 3p": 0.034}}, "structure": {"cell": {"a": 18.891, "b": 4.332, "c": 8.658, "beta": 103.66}, "sites": [["La", "4i", 0.1644, 0, 0.5885], ["La", "4i", 0.1688, 0, 0.0779], ["La", "4i", 0.4973, 0, 0.2552], ["Ge", "4i", 0.3358, 0, 0.1714], ["Se", "2a", 0, 0, 0], ["Se", "4i", 0.3338, 0, 0.6661], ["S", "2c", 0, 0, 0.5]], "relaxed_in": "r²SCAN+rVV10", "starting_structure": "a calculated one from the Alexandria database"}, "ground_state": {"method": "r²SCAN+rVV10", "program": "our DFT code", "energy_above_hull_meV_per_atom": 18, "magnetic_order": "none"}, "notes_on_the_results": {"notes": ["Part of La 5d lies far down, among the s bands, which pull its lower mark down to −8.1 eV, and can pull its centre too, which comes out at −2.79 eV, so neither is given as a value.", "Within 1.5 eV of the Fermi level the density of states, per eV and atom and averaged over about 0.1 eV, is highest (1.72) at the upper end of that range. Within 1.5 eV of the Fermi level it is lowest (0.12) at −0.70 eV."]}, "run_times": {"this_property": ["Our DFT code, r²SCAN+rVV10 single point with density of states (12 atoms, 405 k-points, 2,048-point k-mesh for the density of states): 2.7 min on 16 vCPUs (AMD EPYC)."]}}